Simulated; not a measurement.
{"formula": "Li2MgPaTe4", "space_group": "P2/m", "property": "effective masses", "method": {"name": "r²SCAN+rVV10 without spin–orbit coupling or phonons, as the bare bands' conductivity masses, averaged over each edge's carriers at 300 K", "program": "The DFT code and BoltzTraP2 26.3.1", "known_error": "Our tests don't cover masses that fail their checks, or that are from a gap under 0.1 eV."}, "notes": ["Carrier masses, by BoltzTraP2 on the DFT code's bands in r²SCAN+rVV10 without spin–orbit coupling, whose gap is 0.07 eV. They are averaged over the carriers in all of a band edge's valleys at 300 K, with one relaxation time. The figures in these notes are only a guide, and aren't given as values.", "In reality an actinide's 5f bands are much changed by spin–orbit coupling and by correlation, which are left out, so the figures for any edge that is made of them are only a rough guide.", "The remaining notes are on the crystal's structure and ground state.", "Few compounds of Pa have been made, so a missing competing phase is likelier than usual.", "A partly filled 5f shell has several states in r²SCAN, and a calculation can end in one that is up to 0.1 eV per atom above the lowest, with another gap and another ranking of the magnetic orders. In our tests, r²SCAN's volumes for metals with moments on uranium, plutonium or americium ran from 6% too small to 15% too large.", "The ground state's moments on protactinium are the spins alone, without the orbital moments that spin–orbit coupling brings. The real moments on protactinium, and their order, may be quite different, and in many such metals they vanish.", "The ground state's two gaps alone don't show whether spin–orbit coupling has inverted the bands.", "r²SCAN+rVV10 can choose the wrong magnetic order, or give one to a crystal that really has none."], "caution": "Some of these results are doubtful; see the notes after them.", "values": {"electron_mass_mₑ": null, "hole_mass_mₑ": null}, "structure": {"cell": {"a": 7.374, "b": 4.243, "c": 7.424, "beta": 108.93}, "sites": [["Li", "1a", 0, 0, 0], ["Li", "1e", 0.5, 0.5, 0], ["Mg", "1f", 0, 0.5, 0.5], ["Pa", "1g", 0.5, 0, 0.5], ["Te", "2m", 0.2401, 0, 0.7444], ["Te", "2n", 0.2426, 0.5, 0.2394]], "relaxed_in": "r²SCAN+rVV10", "starting_structure": "a calculated one from the Alexandria database"}, "ground_state": {"method": "r²SCAN+rVV10", "program": "dft", "energy_above_hull_meV_per_atom": 24, "magnetic_order": "antiferromagnetic", "kind_of_order_is_decided_in_this_method": false}, "notes_on_the_results": {"notes": ["Electrons: 1.31 mₑ along b, 19.9 at 5° from a and 46.1 at 5° from the normal to the ab plane, with a harmonic mean of 3.60. Their density-of-states mass, with all bands and valleys, is 7.76 mₑ. At the edge's own wavevector, the next band of its spin lies 0.13 eV higher. Among the states within 0.1 eV of the edge, that vertical distance falls to zero.", "Holes: 0.084 mₑ along b, 1.16 at 3° from [101] and 24.8 at 4° from [10−1], with a harmonic mean of 0.23. Their density-of-states mass, with all bands and valleys, is 0.97 mₑ. At the edge's own wavevector, the next band of its spin lies 1.61 eV lower. Among the states within 0.1 eV of the edge, that vertical distance falls to about 1.42 eV.", "The magnetic cell is twice as large as the crystal's primitive cell. That folds the bands, so the next band can be the same one, brought from another wavevector.", "With a gap under 0.1 eV the masses are unsure, since a slight error in the levels could close it, or change a light mass greatly.", "The remaining notes are on the crystal's structure and ground state.", "The magnetic order is undecided, since the lowest states are too close to rank with confidence.", "In r²SCAN+rVV10, a gap as narrow as this crystal's is often half the real one, or less."]}, "run_times": {"this_property": ["r²SCAN+rVV10 single point with band energies, 6 runs (16 atoms, 216 k-points, spin-polarised): from 37 s (bands at 39 k-points) to 2.1 min (bands at 320 k-points) on 16 vCPUs (Intel Xeon), summing to 8.4 min.", "BoltzTraP2, band interpolation and Boltzmann transport (16 atoms, 16 bands, 762 irreducible k-points): 22 s on 4 vCPUs (AMD EPYC).", "Together these used 2.3 vCPU-hours."]}}